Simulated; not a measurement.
{"formula": "Sr(OH)I·4H2O", "space_group": "P-1", "property": "relaxed structure and formation energy", "method": {"name": "r²SCAN+rVV10", "program": "dft", "known_error": "On layered crystals in our tests, it missed measured formation enthalpies by 0.08 eV per atom and volumes by 1.9% on average. Its competing phases and elements may have used any of our builds. Put on one zero, their energies agreed within 0.13 meV per atom in nine of ten, but about one magnetic run in fifty ended in another state."}, "notes": ["A learned potential took the relaxation's first steps, and DFT finished it. No distortion of lower symmetry was looked for, except any that an order of spins or orbitals brings, so the crystal may be unstable against one.", "The values with spin–orbit coupling rest on a further run, with no atom moved. All the others leave it out.", "The hull is built from a list of measured and predicted phases of these elements, in the same method. Most of those were relaxed by a learned potential and then loosely by DFT, which in a few left the potential's cell as it was.", "The formation energy leaves out zero-point energy, which matters with so much hydrogen.", "A label such as O1 counts that element's sites, in the structure's order.", "Our list of phases has no other structure of this formula, so none was compared.", "The gap in r²SCAN+rVV10 is typically 20 to 30% too narrow, by our tests.", "With spin–orbit coupling a gap in r²SCAN+rVV10 is usually too narrow, so it needn't be nearer the real one than the gap without."], "values": {"formation_energy_eV_per_atom": -1.342, "energy_above_hull_meV_per_atom": 0, "cohesive_energy_eV_per_atom": 3.76, "band_gap_eV": 3.92, "gap_is_direct": false, "least_direct_gap_eV": 3.93, "density_g_per_cm3": 2.88, "volume_Å3_per_atom": 10.94, "magnetic_order": "none", "formation_energy_with_spin_orbit_eV_per_atom": -1.34, "band_gap_with_spin_orbit_eV": 3.79, "least_direct_gap_with_spin_orbit_eV": 3.79, "dimensions_of_bonding": 2, "is_polar": false, "nearest_neighbours_Å": {"O–H": 0.97, "H–I": 2.55, "Sr–O": 2.56}, "neighbours": {"Sr": "8 O at 2.56 to 2.68 Å and 1 I at 3.69 Å [1 more O at 3.80 Å]", "O1, O2 and O4": "2 H at 0.97 to 1.01 Å (104° apart) and 2 Sr at 2.63 to 2.68 Å (Sr–O–Sr 105 to 113°)", "O3": "2 H at 0.98 and 1.02 Å (106° apart) and 1 Sr at 2.64 Å", "O5": "1 H at 0.97 Å and 1 Sr at 2.56 Å", "H1, H3 and H8": "1 O at 0.97 Å, facing 1 I at 2.76 to 2.88 Å (O–H···I 138 to 146°)", "H2 and H9": "1 O at 0.98 Å, facing 1 I at 2.55 to 2.63 Å (O–H···I 151 to 156°)", "H4, H5, H6 and H7": "1 O at 1.00 to 1.02 Å, facing 1 O at 1.58 to 1.65 Å (O–H···O 175 to 177°)", "I": "1 H at 2.55 Å (bonded to another atom) and 1 Sr at 3.69 Å"}, "lowest_mixture_of_other_formulas": [{"formula": "Sr(OH)2·8H2O", "space_group": "P4/ncc", "share_of_atoms": 0.518, "formation_energy_eV_per_atom": -1.251, "structure_is_from": "the Materials Project"}, {"formula": "SrI2·6H2O", "space_group": "P321", "share_of_atoms": 0.375, "formation_energy_eV_per_atom": -1.225, "structure_is_by_analogy": true}, {"formula": "Sr(OH)I", "space_group": "Pnma", "share_of_atoms": 0.107, "formation_energy_eV_per_atom": -2.066, "structure_is_from": "the Materials Project"}], "energy_above_that_mixture_meV_per_atom": -13}, "structure": {"cell": {"a": 5.931, "b": 7.709, "c": 8.035, "alpha": 89.97, "beta": 91.91, "gamma": 107.52}, "sites": [["Sr", "2i", 0.1734, 0.2833, 0.0307], ["O", "2i", 0.1395, 0.5669, 0.851], ["O", "2i", 0.1733, 0.9937, 0.8505], ["O", "2i", 0.2018, 0.8207, 0.1743], ["O", "2i", 0.4528, 0.5909, 0.1555], ["O", "2i", 0.4804, 0.1527, 0.1702], ["H", "2i", 0.0981, 0.5363, 0.7343], ["H", "2i", 0.1429, 0.8073, 0.2873], ["H", "2i", 0.1383, 0.0169, 0.735], ["H", "2i", 0.2906, 0.6717, 0.8474], ["H", "2i", 0.3111, 0.9505, 0.1684], ["H", "2i", 0.3125, 0.9443, 0.8438], ["H", "2i", 0.3625, 0.6804, 0.1632], ["H", "2i", 0.4644, 0.1731, 0.2878], ["H", "2i", 0.4855, 0.4144, 0.7311], ["I", "2i", 0.1668, 0.2848, 0.4903]], "relaxed_in": "r²SCAN+rVV10", "before_relaxation": {"source": "a guess, made by putting other elements into another crystal's structure, and relaxing or resizing it with learned potentials", "space_group": "P-1", "cell": {"a": 6.022, "b": 7.717, "c": 7.994, "alpha": 90.1, "beta": 90.74, "gamma": 107.52}, "sites": [["Sr", "2i", 0.1737, 0.2827, 0.0399], ["O", "2i", 0.1473, 0.5674, 0.8523], ["O", "2i", 0.1782, 0.9976, 0.8489], ["O", "2i", 0.1932, 0.8169, 0.1695], ["O", "2i", 0.4549, 0.5943, 0.1553], ["O", "2i", 0.4773, 0.1474, 0.1665], ["H", "2i", 0.1141, 0.5347, 0.735], ["H", "2i", 0.1314, 0.8047, 0.2829], ["H", "2i", 0.1518, 0.0234, 0.7329], ["H", "2i", 0.2938, 0.6736, 0.8493], ["H", "2i", 0.3033, 0.9457, 0.1635], ["H", "2i", 0.3157, 0.9482, 0.8454], ["H", "2i", 0.3619, 0.6808, 0.1619], ["H", "2i", 0.4585, 0.1649, 0.2846], ["H", "2i", 0.4883, 0.4102, 0.7307], ["I", "2i", 0.1691, 0.2883, 0.4828]]}}, "notes_on_the_results": {"notes": ["Through its 8 O and 1 I, Sr shares edges with 3 Sr.", "The strongest bonds, judged by their lengths, form layers, and the shortest contact between those is H–I at 2.55 Å. Between atoms other than H it is O–I at 3.47 Å.", "The formation energy is relative to fcc Sr (ferromagnetic in r²SCAN+rVV10, unlike the real metal; the moments lower that metal by about 8 meV per Sr atom), O₂ molecules, H₂ molecules and solid I₂.", "The relaxed crystal is itself among the listed phases, one built by analogy with a form of BaO₅H₉I.", "No moments survive from a start with parallel spins.", "The band gap is indirect, from a point near k = (−0.19, 0.13, 0.13) to Γ. At their nearest, the two edges' k-points lie 0.23 Å⁻¹ apart. The least direct gap lies at Γ. Here k is in the reciprocal axes of the conventional cell."]}, "run_times": {"relaxation_and_ground_state": ["The learned potential PET-MAD, first guess at the structure, which DFT may not use (32 atoms): 11 s on 4 vCPUs (AMD EPYC).", "r²SCAN+rVV10 single point, 2 runs (32 atoms, 24 k-points): 3 s and 5 s (spin-polarised) on 16 vCPUs (AMD EPYC).", "r²SCAN+rVV10 relaxation, 2 runs (32 atoms): 23 s (120 k-points, 2 steps) and 42 s (24 k-points, 9 steps) on 16 vCPUs (Intel Xeon).", "r²SCAN+rVV10 single point with band energies, 3 runs (32 atoms, 24 k-points): from 3 s (bands at 22 k-points) to 8 s (bands at 15 k-points) on 16 vCPUs, summing to 19 s.", "r²SCAN+rVV10+SOC single point with band energies, 2 runs (32 atoms, 24 k-points): 17 s (with a search for the band edges over many further k-points) and 20 s (bands at 13 k-points) on 16 vCPUs (Intel Xeon).", "Together these used 35 vCPU-minutes."]}}